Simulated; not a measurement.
{"formula": "Y3AuAl3Ge2", "space_group": "P-62m", "property": "optical response and colour of a metal", "method": {"name": "r²SCAN", "program": "dft", "known_error": "In our tests on 21 metals, its reflectance near 633 nm missed the measured one by 4 percentage points in the median, but by 19 to 28 in copper, TiN and AuAl₂, and in an earlier test by 38 in VN."}, "notes": ["The spectrum is that of independent particles, without local fields or spin–orbit coupling. The free electrons' damping isn't calculated, but taken as 0.1 eV. The transitions between bands are smeared by 0.1 eV, and their lifetimes, which would smooth peaks and dips, are left out.", "A reflectance is a flat surface's at normal incidence, and the colour is that of its mirror reflection in daylight. They and ε are means over polarisations. The film is free-standing and has that mean ε, and the sunlight is AM1.5G. The sphere is far smaller than the wavelength, and a value for a range is a mean over photon energy. The dip is the lowest clear local minimum from 390 to 750 nm, and its place is only rough.", "The lowest plasmon is taken as the first energy at which ε₁ rises through zero with an ε₂ under 2, or under 5 if that zero is sharp. The strongest peak of energy loss can lie far higher. Over 8 eV ε₁ often grazes zero, so the plasmon can be many eV wide, and another zero could have counted. Its energy hasn't been tested against measurement."], "structure": {"cell": {"a": 7.046, "c": 4.245}, "sites": [["Y", "3f", 0.4143, 0, 0], ["Au", "1a", 0, 0, 0], ["Al", "3g", 0.7646, 0, 0.5], ["Ge", "2d", "1/3", "2/3", 0.5]], "relaxed_in": "r²SCAN", "starting_structure": "a calculated one from the Alexandria database"}, "values": {"unscreened_plasma_energy_of_free_electrons_eV": 3.28, "least_unscreened_plasma_energy_over_polarisations_eV": 2.43, "polarisation_of_plasmon_and_onset": "across c", "lowest_plasmon_eV": 14.96, "interband_onset_eV": null, "reflectance_percent": {"450 nm": 55, "550 nm": 51, "633 nm": 50, "650 nm": 51}, "permittivity_at_633_nm": {"ε1": 4.8, "ε2": 20}, "dip_in_reflectance": {"wavelength_nm": 610, "reflectance_percent": 50}, "interband_ε2": {"0.5 eV": 42, "0.75 eV": 22, "1 eV": 27, "1.25 eV": 35, "1.5 eV": 25, "2 eV": 20, "3 eV": 17, "5 eV": 7.2}, "colour_CIELAB": {"L*": 77, "a*": 1, "b*": -4, "C*": 4}, "sunlight_absorbed_by_an_opaque_piece_percent": 45, "daylight_through_a_10_nm_film_percent": 21, "width_of_hyperbolic_range_eV": 0.0, "absorption_of_a_small_sphere_in_water_um2_per_um3": {"400 to 700 nm": 11, "700 to 1350 nm": 4.4}, "mean_interband_ε2_from_800_to_2500_nm": 29}, "ground_state": {"method": "r²SCAN", "program": "dft", "energy_above_hull_meV_per_atom": 3, "magnetic_order": "none"}, "notes_on_the_results": {"notes": ["The free electrons' plasma energy is 3.28 eV (3.6 across c and 2.4 along c). The plasmon is given for light polarised across c, where the crystal conducts best. That polarisation's ε₁ first rises through zero at 0.77 eV, but with an ε₂ of 24 that is too damped to count as a plasmon. The lowest zero that is sharp, or has little loss, is the plasmon at 14.96 eV.", "Up to 8 eV, the mean ε₂ of the transitions between bands has local peaks of 50 at 0.4 eV and 36 at 1.2 eV. For light polarised across c, the ε₂ of the transitions between bands is already over 1 at 0.3 eV, the lowest energy that is looked at, so no onset is given. A clear window, in which it stays under 1 just above the plasmon, is looked for only where the plasmon lies under 5 eV.", "At 633 nm, depending on the polarisation, it reflects 52% across c and 47% along c, a contrast of 5 points.", "The absorption of a small sphere of it in water has no strong, clear peak between 0.5 and 5 eV, but rises to 69 μm² per μm³ by 5 eV. The sphere's plasmon needs ε₁ near −3.5 and a small ε₂.", "From 2.65 eV to 3.69 eV, ε₁ is negative for one polarisation and positive for another, and that is the widest of several such stretches. But to count as hyperbolic it has to be larger in size than ε₂ in both, and no such range is 0.05 eV wide. Within that stretch it comes nearest at 3.24 eV, where ε is −5.4 + 16i across c and 7.6 + 16i along c."]}, "run_times": {"this_property": ["r²SCAN single point with independent-particle optics (9 atoms, 360 k-points, 114 bands, k·p interpolation between the k-points): 53 s on 4 vCPUs (AMD EPYC)."]}}